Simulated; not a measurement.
{"formula": "Ir2CrAl", "space_group": "I4/mmm", "property": "Bader charges", "method": {"name": "r²SCAN, with Bader's analysis of the density", "program": "our DFT code", "known_error": "In our tests on over 100 crystals, our DFT code's and VASP's mean charges of an element differed by 0.01 e in the median, and by about 0.3 e at most, in perchlorates, where our DFT code's match a calculation with all the electrons."}, "notes": ["A Bader charge is not an oxidation state: in a salt it's usually smaller, and in an alloy it also counts how the atoms share the space.", "Our own script averages the atoms' charges, and gives any maximum of the density on a bond between two like atoms of a non-metal or metalloid to those atoms.", "Electrons between the atoms, as in an electride, count as an atom's unless the density has a maximum there.", "The values leave out spin–orbit coupling.", "The remaining notes are on the crystal's structure and ground state.", "r²SCAN puts the magnetic metals Cr, Fe and Co too low in energy beside many of their compounds, so one that has been made can seem unstable, most of all where that element is among its competing phases.", "r²SCAN can give a metal moments that are too large, or that the real one lacks, and can choose the wrong order."], "structure": {"cell": {"a": 4.05, "c": 6.653}, "sites": [["Ir", "4d", 0, 0.5, 0.25], ["Cr", "2a", 0, 0, 0], ["Al", "2b", 0, 0, 0.5]], "relaxed_in": "r²SCAN", "starting_structure": "a calculated one from the Alexandria database"}, "values": {"mean_charges_e": {"Ir": -1.62, "Cr": 1.08, "Al": 2.17}, "mean_basin_volumes_Å3": {"Ir": 20.4, "Cr": 9.1, "Al": 4.6}}, "ground_state": {"method": "r²SCAN", "program": "our DFT code", "energy_above_hull_meV_per_atom": 23, "magnetic_order": "antiferromagnetic"}, "run_times": {"this_property": ["Our DFT code, r²SCAN single point with Bader charges (8 atoms, 2,304 k-points, spin-polarised): 77 s on 16 vCPUs (AMD EPYC)."]}}